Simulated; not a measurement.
{"molecule": "Ni(OH)(dmap)", "what": "How (1-dimethylamino-2-propoxo)(hydroxo)nickel ionises, takes up an electron and breaks into ions, in the gas", "formula": "C5H13NNiO2", "ligands": {"OH": "hydroxo", "dmap": "1-dimethylamino-2-propoxo"}, "about": "Each species is calculated as one molecule in vacuum, in its lowest form found. Molecules are chosen to fill series, and some have never been made.", "series": ["The ions of M(OH)(dmap), in the gas", "The ions of Ni(dmap)X, in the gas", "The ions of Ni(OH)X, in the gas", "The ions of Ni(OH)₂₋ₙ(dmap)ₙ, in the gas", "Ions by the loss of OH from M(OH)(dmap), in the gas", "Ions by the loss of X from Ni(dmap)X, in the gas", "Ions by the loss of OH from Ni(OH)X, in the gas", "Ions by the loss of dmap from M(OH)(dmap), in the gas", "Ions by the loss of dmap from Ni(dmap)X, in the gas", "Ions by the loss of X from Ni(OH)X, in the gas"], "method": {"program": "PySCF 2.15.1, with density fitting. Our own code converges most of its orbitals, by direct minimisation, moves the atoms, and does some of its sums in a faster order.", "structures": "Relaxed in ωB97X-D3(BJ) and def2-TZVP (def2-SVP on C and H past 12 atoms), with core potentials beyond Kr, and with diffuse s and p functions for an anion. Differences of its forces gave the harmonic vibrations. Hirshfeld's charges and spins rest on spherical, spin-restricted Hartree–Fock atoms in their ground configurations, with fractional fillings.", "search": "A neutral's shapes, conformers and spins were searched with the learned potential OrbMol-v2, and then with DFT. Each ion was relaxed in its likely spins, first in def2-SVP, from the neutral's structure, from forms that the potential proposed and, with up to 8 atoms, from stretched and bent ones. dmap⁺ also started with a hydrogen moved on to the radical's N, O or S. An ion is given in the lowest form that any start reached, even if its bonds changed. Other isomers weren't searched for, and may lie lower.", "energies": "Differences of single points on those structures, with all electrons and scalar relativity (X2C), in x2c-TZVPPall with diffuse s, p and d functions (on H, x2c-TZVPall with a diffuse s). Each electronic state is the lowest found in ωB97X-D3(BJ), and the other methods start from it. Open shells are unrestricted, and so is a singlet where that was found to lower it. The main method is ωB97M-V, whose VV10 term is added after convergence, and B2GP-PLYP is a double hybrid. Each species has the spin that is lowest in ωB97M-V, unless all three other functionals put another lower. PBE0, and r²SCAN more so, tend to spread a hole or an extra electron too widely, which makes such ions too stable. An anion counts only if it holds its electron, in ωB97M-V and at its own structure, since the energy of one that doesn't depends on the basis.", "shared_terms": "Every method's value includes the same spin–orbit shift, from two-component X2C with Boettger's screening, in a split-valence basis, with 30% exact and 70% non-collinear Slater exchange, whose spin part is scaled where a transition metal's spin would otherwise change. In tests that scaling itself lowered a state by up to 0.14 eV (2% of an ionisation energy), and which states had it isn't recorded. The shift can also miss much of a degenerate level's lowering, which matters most in small radicals of heavy metals. Adiabatic values and thresholds are for 0 K, with the same unscaled zero-point energies. Vertical ones have none. An affinity is positive where the anion lies below the neutral.", "neutrals_whose_search_was_refined_in_PBE0-D3(BJ)_in_dft": ["Ni(OH)(dmap)", "Ni(dmap)", "OH", "dmap"]}, "checks_against_measurements": ["On 24 measured vertical ionisation energies of transition metals' compounds (d⁰ and d¹⁰ halides and oxides, metallocenes and two carbonyls), ωB97M-V is off by a mean of 0.22 eV (2.3%), which passes the limit of 5% that was set beforehand, as do its trends. It had no case like this one, so this counts as unchecked.", "On 23 measured adiabatic ionisation energies of transition metals' compounds (small oxides, carbonyls, Cp compounds and three monofluorides), ωB97M-V is off by a mean of 0.22 eV (2.9%), which passes the limit of 5% that was set beforehand, as do its trends. It had no case like this one, so this counts as unchecked.", "On 36 measured adiabatic electron affinities of transition metals' compounds (mostly oxides and carbonyls, with only two halides), ωB97M-V is off by a mean of 0.20 eV (9.8%), which passes the limit of 12% that was set beforehand, as do its trends. It had no case like this one, so this counts as unchecked.", "On 14 measured vertical detachment energies (two thirds of them of metal halides' closed-shell anions), ωB97M-V is off by a mean of 0.13 eV (2.7%), but that is too few to judge. It gave no value for 1 more. Its mean signed error is -2.0%, and its largest is 0.22 eV. Its differences between related molecules are 17% off, and 5 of the 5 that are clearly not zero have the right sign. The other methods' mean errors are PBE0-D3(BJ) 11.1% on 14, r²SCAN-D4 15.0% on 14, B2GP-PLYP-D3(BJ) 5.4% on 14, CCSD(T) 1.2% on 14.", "On 16 measured thresholds of dissociative ionisation (of halomethanes, three hydrides and three carbonyls), ωB97M-V is off by a mean of 0.25 eV (2.1%), which passes the limit of 3% that was set beforehand, as do its trends. It had no case like this one, so this counts as unchecked.", "Vertical affinities and the other thresholds have no check of their own."], "check_of_the_search": "120 of these molecules, of up to 25 atoms, were drawn at random and calculated again from other starts, with twice the search. Of 63 main-group ones, 59 kept their ionisation energies and adiabatic affinity within 0.05 eV (about 0.5% of an ionisation energy), and in 1 a value changed by over 0.2 eV or only one search found the ion. Of 57 with a transition metal, 54 kept their ionisation energies and adiabatic affinity within 0.05 eV (about 0.5% of an ionisation energy), and in none a value changed by over 0.2 eV or only one search found the ion.", "check_in_a_second_code": "Psi4 1.11 repeated ωB97M-V's single points for 56 small molecules drawn at random, from its own first guess and with no search for the electronic state. Of 99 adiabatic ionisation energies and affinities, 88 agree within 0.02 eV (about 0.2% of an ionisation energy, or 1% of an affinity), and 9 differ by over 0.1 eV. In 8 of those Psi4's total energies are the higher, as they would be if it stopped in a higher state. The median difference is 0.3 meV. ", "doubts": ["Some of these results are doubtful; see the notes after them."], "ionisation": {"vertical_ionisation_energy": {"eV": {"ωB97M-V": 8.62, "PBE0-D3(BJ)": 8.31, "r²SCAN-D4": 7.76, "B2GP-PLYP-D3(BJ)": 8.99}, "agreement": "They agree on its sign, and span 1.23 eV (14% of ωB97M-V's).", "of_which_eV": {"spin–orbit": 0.0}}, "adiabatic_ionisation_energy": {"eV": {"ωB97M-V": 8.12, "PBE0-D3(BJ)": 7.88, "r²SCAN-D4": 7.36, "B2GP-PLYP-D3(BJ)": 8.39}, "agreement": "They agree on its sign, and span 1.03 eV (13% of ωB97M-V's).", "of_which_eV": {"zero-point": 0.06, "spin–orbit": 0.0}}, "the_ion's_relaxation_from_the_neutral's_structure_in_ωB97M-V_eV": -0.56, "the_orbital_that_is_emptied_in_ωB97M-V": {"percent_on": {"O 2p": 32, "Ni 3d": 26, "N 2p": 23, "Ni 4s": 5, "H 1s": 5}, "rms_radius_Å": 1.8, "without_that_electron_it_is_a": "doublet"}}, "attachment": {"vertical_electron_affinity": {"eV": {"ωB97M-V": 0.22, "PBE0-D3(BJ)": 0.13, "r²SCAN-D4": 0.26, "B2GP-PLYP-D3(BJ)": -0.4}, "agreement": "They disagree on its sign, and span 0.66 eV (300% of ωB97M-V's).", "of_which_eV": {"spin–orbit": 0.0}}, "adiabatic_electron_affinity": {"eV": {"ωB97M-V": 0.59, "PBE0-D3(BJ)": 0.47, "r²SCAN-D4": 0.45, "B2GP-PLYP-D3(BJ)": -0.08}, "agreement": "They disagree on its sign, and span 0.67 eV (114% of ωB97M-V's).", "of_which_eV": {"zero-point": 0.12, "spin–orbit": 0.0}}, "anion's_vertical_detachment_energy": {"eV": {"ωB97M-V": 1.02, "PBE0-D3(BJ)": 0.92, "r²SCAN-D4": 0.96, "B2GP-PLYP-D3(BJ)": 0.37}, "agreement": "They agree on its sign, and span 0.65 eV (64% of ωB97M-V's).", "of_which_eV": {"spin–orbit": 0.0}}, "the_ion's_relaxation_from_the_neutral's_structure_in_ωB97M-V_eV": -0.25, "the_extra_electron's_orbital_in_the_relaxed_anion_in_ωB97M-V": {"percent_on": {"Ni 3d": 90, "O 2p": 8}, "rms_radius_Å": 1.0, "without_that_electron_it_is_a": "triplet"}}, "breaking": {"a_threshold_is": "The least energy that an electron has to bring, for two parts at rest in their lowest forms. An ion can appear later than that, since no barrier or rate of breaking is calculated, and attachment happens only at the molecule's resonances, which aren't calculated either. A negative threshold means that the step gives out energy. To break a bond into neutrals or an ion pair, an electron usually has to excite the molecule first, which can take several eV more than the energy given. Only the breaks that are listed were calculated, and another, such as one within a ligand or the loss of H2 or HX, may need less.", "breaks": [{"parts": [{"species": "Ni(dmap)", "name": "(1-dimethylamino-2-propoxo)nickel", "spins": {"Ni(dmap)": "doublet", "Ni(dmap)⁺": "triplet", "Ni(dmap)⁻": "triplet"}, "in_ωB97M-V_eV": {"adiabatic ionisation energy": 6.43, "adiabatic electron affinity": 0.26}}, {"species": "OH", "name": "hydroxyl radical", "spins": {"OH": "doublet", "OH⁺": "triplet", "OH⁻": "singlet"}, "in_ωB97M-V_eV": {"adiabatic ionisation energy": 12.98, "adiabatic electron affinity": 1.7}}], "thresholds": [{"bond dissociation energy at 0 K": "Ni(OH)(dmap) → Ni(dmap) + OH", "eV": {"ωB97M-V": 4.14, "PBE0-D3(BJ)": 4.14, "r²SCAN-D4": 4.34, "B2GP-PLYP-D3(BJ)": 4.8}, "agreement": "They agree on its sign, and span 0.66 eV (16% of ωB97M-V's).", "of_which_eV": {"zero-point": -0.16, "spin–orbit": 0.0}}, {"dissociative ionisation": "e⁻ + Ni(OH)(dmap) → Ni(dmap)⁺ + OH + 2 e⁻", "eV": {"ωB97M-V": 10.56, "PBE0-D3(BJ)": 10.41, "r²SCAN-D4": 10.5, "B2GP-PLYP-D3(BJ)": 10.62}, "agreement": "They agree on its sign, and span 0.21 eV (2% of ωB97M-V's).", "of_which_eV": {"zero-point": -0.12, "spin–orbit": 0.0}, "dissociation_energy_of_Ni(OH)(dmap)⁺_into_these_in_ωB97M-V_eV": 2.44}, {"dissociative ionisation": "e⁻ + Ni(OH)(dmap) → Ni(dmap) + OH⁺ + 2 e⁻", "eV": {"ωB97M-V": 17.11, "PBE0-D3(BJ)": 17.09, "r²SCAN-D4": 17.33, "B2GP-PLYP-D3(BJ)": 17.73}, "agreement": "They agree on its sign, and span 0.64 eV (4% of ωB97M-V's).", "of_which_eV": {"zero-point": -0.2, "spin–orbit": 0.0}, "dissociation_energy_of_Ni(OH)(dmap)⁺_into_these_in_ωB97M-V_eV": 8.99}, {"dissociative attachment": "e⁻ + Ni(OH)(dmap) → Ni(dmap)⁻ + OH", "eV": {"ωB97M-V": 3.88, "PBE0-D3(BJ)": 3.75, "r²SCAN-D4": 3.84, "B2GP-PLYP-D3(BJ)": 4.28}, "agreement": "They agree on its sign, and span 0.53 eV (14% of ωB97M-V's).", "of_which_eV": {"zero-point": -0.21, "spin–orbit": 0.0}, "dissociation_energy_of_Ni(OH)(dmap)⁻_into_these_in_ωB97M-V_eV": 4.47}, {"dissociative attachment": "e⁻ + Ni(OH)(dmap) → Ni(dmap) + OH⁻", "eV": {"ωB97M-V": 2.43, "PBE0-D3(BJ)": 2.56, "r²SCAN-D4": 2.72, "B2GP-PLYP-D3(BJ)": 3.07}, "agreement": "They agree on its sign, and span 0.64 eV (26% of ωB97M-V's).", "of_which_eV": {"zero-point": -0.16, "spin–orbit": 0.0}, "dissociation_energy_of_Ni(OH)(dmap)⁻_into_these_in_ωB97M-V_eV": 3.02}, {"ion pair": "e⁻ + Ni(OH)(dmap) → Ni(dmap)⁺ + OH⁻ + e⁻", "eV": {"ωB97M-V": 8.86, "PBE0-D3(BJ)": 8.83, "r²SCAN-D4": 8.88, "B2GP-PLYP-D3(BJ)": 8.88}, "agreement": "They agree on its sign, and span 0.05 eV (1% of ωB97M-V's).", "of_which_eV": {"zero-point": -0.12, "spin–orbit": 0.0}}]}, {"parts": [{"species": "Ni(OH)", "name": "hydroxonickel", "spins": {"Ni(OH)": "doublet", "Ni(OH)⁺": "triplet", "Ni(OH)⁻": "triplet"}, "in_ωB97M-V_eV": {"adiabatic ionisation energy": 8.36, "adiabatic electron affinity": 0.98}}, {"species": "dmap", "name": "1-dimethylamino-2-propoxyl radical", "spins": {"dmap": "doublet", "dmap⁺": "singlet", "dmap⁻": "singlet"}, "in_ωB97M-V_eV": {"adiabatic ionisation energy, to dmap⁺ (rearranged)": 4.3, "adiabatic electron affinity": 1.8}, "notes": ["dmap⁺ has 1 stretched or broken C–H bond (2.26 Å) and 1 new N–H contact at a bonding distance (1.04 Å).", "In the search's def2-SVP, the lowest form with the neutral's bonds is a triplet 3.4 eV higher, which may not be a minimum."]}], "thresholds": [{"bond dissociation energy at 0 K": "Ni(OH)(dmap) → Ni(OH) + dmap", "eV": {"ωB97M-V": 4.44, "PBE0-D3(BJ)": 4.32, "r²SCAN-D4": 4.46, "B2GP-PLYP-D3(BJ)": 5.05}, "agreement": "They agree on its sign, and span 0.73 eV (16% of ωB97M-V's).", "of_which_eV": {"zero-point": -0.17, "spin–orbit": -0.01}}, {"dissociative ionisation": "e⁻ + Ni(OH)(dmap) → Ni(OH)⁺ + dmap + 2 e⁻", "eV": {"ωB97M-V": 12.8, "PBE0-D3(BJ)": 12.63, "r²SCAN-D4": 12.77, "B2GP-PLYP-D3(BJ)": 13.11}, "agreement": "They agree on its sign, and span 0.48 eV (4% of ωB97M-V's).", "of_which_eV": {"zero-point": -0.18, "spin–orbit": -0.01}, "dissociation_energy_of_Ni(OH)(dmap)⁺_into_these_in_ωB97M-V_eV": 4.67}, {"dissociative ionisation": "e⁻ + Ni(OH)(dmap) → Ni(OH) + dmap⁺ (rearranged) + 2 e⁻", "eV": {"ωB97M-V": 8.74, "PBE0-D3(BJ)": 8.78, "r²SCAN-D4": 9.09, "B2GP-PLYP-D3(BJ)": 9.22}, "agreement": "They agree on its sign, and span 0.48 eV (5% of ωB97M-V's).", "of_which_eV": {"zero-point": -0.05, "spin–orbit": -0.01}, "dissociation_energy_of_Ni(OH)(dmap)⁺_into_these_in_ωB97M-V_eV": 0.62}, {"dissociative attachment": "e⁻ + Ni(OH)(dmap) → Ni(OH)⁻ + dmap", "eV": {"ωB97M-V": 3.46, "PBE0-D3(BJ)": 3.24, "r²SCAN-D4": 3.29, "B2GP-PLYP-D3(BJ)": 3.88}, "agreement": "They agree on its sign, and span 0.64 eV (18% of ωB97M-V's).", "of_which_eV": {"zero-point": -0.19, "spin–orbit": -0.01}, "dissociation_energy_of_Ni(OH)(dmap)⁻_into_these_in_ωB97M-V_eV": 4.05}, {"dissociative attachment": "e⁻ + Ni(OH)(dmap) → Ni(OH) + dmap⁻", "eV": {"ωB97M-V": 2.64, "PBE0-D3(BJ)": 2.7, "r²SCAN-D4": 2.9, "B2GP-PLYP-D3(BJ)": 3.16}, "agreement": "They agree on its sign, and span 0.52 eV (20% of ωB97M-V's).", "of_which_eV": {"zero-point": -0.22, "spin–orbit": -0.01}, "dissociation_energy_of_Ni(OH)(dmap)⁻_into_these_in_ωB97M-V_eV": 3.23}, {"ion pair": "e⁻ + Ni(OH)(dmap) → Ni(OH)⁻ + dmap⁺ (rearranged) + e⁻", "eV": {"ωB97M-V": 7.76, "PBE0-D3(BJ)": 7.7, "r²SCAN-D4": 7.92, "B2GP-PLYP-D3(BJ)": 8.04}, "agreement": "They agree on its sign, and span 0.34 eV (4% of ωB97M-V's).", "of_which_eV": {"zero-point": -0.07, "spin–orbit": -0.01}}]}], "notes": ["In ωB97M-V the lowest dissociative ionisation here is e⁻ + Ni(OH)(dmap) → Ni(OH) + dmap⁺ (rearranged) + 2 e⁻, at 8.74 eV. It's the lowest in the other methods too.", "Of the thresholds given, the lowest whose ion keeps its own bonds is e⁻ + Ni(OH)(dmap) → Ni(dmap)⁺ + OH + 2 e⁻, at 10.56 eV.", "In ωB97M-V the lowest dissociative attachment here is e⁻ + Ni(OH)(dmap) → Ni(dmap) + OH⁻, at 2.43 eV. It's the lowest in the other methods too."]}, "structures": [{"species": "Ni(OH)(dmap)", "spin": "triplet", "⟨S²⟩_in_ωB97M-V": 2.01, "spins_relaxed": ["singlet", "triplet"], "electronic_energies_of_other_low_spins_over_this_one_eV": {"singlet": {"ωB97M-V": 0.56, "PBE0-D3(BJ)": 0.53, "r²SCAN-D4": 0.55, "B2GP-PLYP-D3(BJ)": 0.65, "note": "This is a mixture of spins (⟨S²⟩ is 0.79 in ωB97M-V), so the pure singlet's gap may differ much."}}, "in_ωB97X-D3(BJ)": {"parts": [{"part": "Ni", "count": 1, "Hirshfeld_charge_e": 0.36, "Hirshfeld_spin": 1.64}, {"part": "OH", "count": 1, "distances_Å": {"Ni–O": 1.795}, "Hirshfeld_charge_e": -0.3, "Hirshfeld_spin": 0.12}, {"part": "dmap", "count": 1, "distances_Å": {"Ni–O": 1.797, "Ni–N": 2.072}, "Hirshfeld_charge_e": -0.05, "Hirshfeld_spin": 0.25}], "angles_degrees": {"N–Ni–O": [88, 99], "O–Ni–O": [172]}, "zero_point_energy_eV": 5.109, "atoms_Å": "Ni 0.000 0.000 0.000; O -0.650 -1.211 1.155; H -1.566 -1.485 1.039; O 0.464 1.144 -1.306; C 1.818 1.512 -1.330; C 1.981 2.939 -1.844; C 2.409 1.368 0.081; N 1.950 0.105 0.692; C 2.654 -1.065 0.150; C 2.032 0.119 2.155; H 2.372 0.837 -2.016; H 3.042 3.240 -1.875; H 1.565 3.018 -2.859; H 1.432 3.640 -1.195; H 3.514 1.431 0.083; H 2.018 2.189 0.703; H 2.200 -1.976 0.562; H 3.728 -1.038 0.411; H 2.555 -1.089 -0.944; H 3.081 0.191 2.497; H 1.572 -0.799 2.546; H 1.468 0.978 2.546"}}, {"species": "Ni(OH)(dmap)⁺", "spin": "doublet", "⟨S²⟩_in_ωB97M-V": 0.78, "spins_relaxed": ["doublet", "quartet"], "electronic_energies_of_other_low_spins_over_this_one_eV": {"quartet": {"ωB97M-V": 0.41, "PBE0-D3(BJ)": 0.32, "r²SCAN-D4": 0.47, "B2GP-PLYP-D3(BJ)": 0.73}}, "starts_relaxed": {"by the learned potential": 52, "by DFT": 6}, "in_ωB97X-D3(BJ)": {"parts": [{"part": "Ni", "count": 1, "Hirshfeld_charge_e": 0.53, "Hirshfeld_spin": 0.7}, {"part": "OH", "count": 1, "distances_Å": {"Ni–O": 1.694}, "Hirshfeld_charge_e": -0.1, "Hirshfeld_spin": 0.14}, {"part": "dmap", "count": 1, "distances_Å": {"Ni–O": 1.696, "Ni–N": 1.879}, "Hirshfeld_charge_e": 0.58, "Hirshfeld_spin": 0.16}], "angles_degrees": {"N–Ni–O": [89, 107], "O–Ni–O": [163]}, "zero_point_energy_eV": 5.166, "atoms_Å": "Ni 0.000 0.000 0.000; O -0.065 -1.693 0.042; H 0.006 -2.390 -0.618; O 0.010 1.637 0.444; C 0.152 2.623 -0.581; C 0.995 3.785 -0.086; C 0.765 1.875 -1.753; N 0.131 0.508 -1.804; C 0.968 -0.414 -2.614; C -1.255 0.561 -2.348; H -0.861 2.986 -0.832; H 0.517 4.246 0.790; H 2.000 3.442 0.202; H 1.090 4.551 -0.871; H 1.838 1.722 -1.570; H 0.638 2.368 -2.731; H 1.939 -0.561 -2.125; H 1.121 0.035 -3.608; H 0.455 -1.376 -2.731; H -1.866 1.253 -1.756; H -1.697 -0.442 -2.308; H -1.213 0.906 -3.393"}}, {"species": "Ni(OH)(dmap)⁻", "spin": "doublet", "⟨S²⟩_in_ωB97M-V": 0.77, "spins_relaxed": ["doublet", "quartet"], "starts_relaxed": {"by the learned potential": 28, "by DFT": 3}, "in_ωB97X-D3(BJ)": {"parts": [{"part": "Ni", "count": 1, "Hirshfeld_charge_e": -0.04, "Hirshfeld_spin": 0.94}, {"part": "OH", "count": 1, "distances_Å": {"Ni–O": 1.89}, "Hirshfeld_charge_e": -0.46, "Hirshfeld_spin": 0.02}, {"part": "dmap", "count": 1, "distances_Å": {"Ni–O": 1.952, "Ni–N": 2.166}, "Hirshfeld_charge_e": -0.51, "Hirshfeld_spin": 0.04}], "angles_degrees": {"N–Ni–O": [84, 108], "O–Ni–O": [167]}, "zero_point_energy_eV": 4.989, "atoms_Å": "Ni 0.000 0.000 0.000; O -1.033 -1.567 -0.225; H -1.923 -1.401 0.107; O 1.099 1.481 0.640; C 1.416 2.384 -0.338; C 2.705 3.155 -0.010; C 1.581 1.680 -1.703; N 0.437 0.806 -1.963; C -0.747 1.533 -2.393; C 0.728 -0.296 -2.864; H 0.616 3.166 -0.472; H 2.963 3.900 -0.787; H 2.582 3.679 0.952; H 3.544 2.446 0.100; H 1.732 2.403 -2.538; H 2.474 1.038 -1.635; H -1.597 0.837 -2.444; H -0.600 2.007 -3.391; H -0.990 2.315 -1.661; H 0.934 0.051 -3.903; H -0.125 -0.991 -2.863; H 1.603 -0.849 -2.492"}}], "notes_on_the_results": {"doubts": ["In the reference determinant of B2GP-PLYP-D3(BJ), Ni(OH)(dmap)⁺ is a mixture of spins (⟨S²⟩ is 1.30, against 0.75 for a pure doublet), which makes B2GP-PLYP-D3(BJ) less sure.", "In the reference determinant of B2GP-PLYP-D3(BJ), Ni(OH)(dmap)⁻ is a mixture of spins (⟨S²⟩ is 1.51, against 0.75 for a pure doublet), which makes B2GP-PLYP-D3(BJ) less sure.", "In B2GP-PLYP-D3(BJ), Ni(OH)(dmap)⁻ slid away from the electronic state that it started in.", "In the reference determinant of B2GP-PLYP-D3(BJ), Ni(dmap) is a mixture of spins (⟨S²⟩ is 1.64, against 0.75 for a pure doublet), which makes B2GP-PLYP-D3(BJ) less sure.", "In B2GP-PLYP-D3(BJ), Ni(dmap) slid away from the electronic state that it started in.", "The methods disagree on the spin of Ni(dmap)⁻: the singlet is lower in B2GP-PLYP-D3(BJ), by up to 0.66 eV. The relaxed Ni(dmap)⁻ is taken as the triplet in every method.", "In B2GP-PLYP-D3(BJ), Ni(dmap)⁻ slid away from the electronic state that it started in.", "In the reference determinant of B2GP-PLYP-D3(BJ), Ni(OH) is a mixture of spins (⟨S²⟩ is 1.60, against 0.75 for a pure doublet), which makes B2GP-PLYP-D3(BJ) less sure.", "In B2GP-PLYP-D3(BJ), Ni(OH) slid away from the electronic state that it started in.", "The methods disagree on the spin of Ni(OH)⁻: the singlet is lower in B2GP-PLYP-D3(BJ), by up to 0.42 eV. The relaxed Ni(OH)⁻ is taken as the triplet in every method.", "In ωB97M-V, Ni(OH)(dmap)⁺ at the neutral's structure is a mixture of spins (⟨S²⟩ is 1.08, against 0.75 for a pure doublet), and no energy is corrected for that.", "In B2GP-PLYP-D3(BJ), Ni(OH)(dmap)⁺ at the neutral's structure slid away from the electronic state that it started in.", "In the reference determinant of B2GP-PLYP-D3(BJ), Ni(OH)(dmap)⁻ at the neutral's structure is a mixture of spins (⟨S²⟩ is 1.75, against 0.75 for a pure doublet), which makes B2GP-PLYP-D3(BJ) less sure.", "In B2GP-PLYP-D3(BJ), Ni(OH)(dmap)⁻ at the neutral's structure slid away from the electronic state that it started in."]}, "run_times": ["ωB97X-D3(BJ) relaxations of a neutral species, with its vibrations, and its single points in four functionals and with spin–orbit coupling, and its ions at that structure, its Hartree–Fock orbitals and its dipole in small fields, in PySCF, 3 runs (19 to 22 atoms): 1,452 to 4,928 s each on 8 vCPUs (AMD EPYC).", "search over the ions' shapes, conformers and spins, with the learned potential OrbMol-v2, 4 runs (3 to 22 atoms): 18 to 360 s each on 4 vCPUs (AMD EPYC, Intel Xeon).", "ωB97X-D3(BJ) relaxations of a cation, with its vibrations, and its single points in four functionals and with spin–orbit coupling, in PySCF, 3 runs (19 to 22 atoms): 939 to 3,813 s each on 8 vCPUs (AMD EPYC).", "ωB97X-D3(BJ) relaxations of an anion, with its vibrations, and its single points in four functionals and with spin–orbit coupling, in PySCF, 3 runs (19 to 22 atoms): 737 to 4,545 s each on 8 vCPUs (AMD EPYC).", "ωB97X-D3(BJ) relaxations of a neutral species, with its vibrations, and its single points in four functionals and with spin–orbit coupling, and its ions at that structure, its Hartree–Fock orbitals and its dipole in small fields, in PySCF, 2 runs (2 to 3 atoms): 21 to 290 s each on 4 vCPUs (AMD EPYC).", "ωB97X-D3(BJ) relaxations of a cation, with its vibrations, and its single points in four functionals and with spin–orbit coupling, in PySCF, 2 runs (2 to 3 atoms): 16 to 206 s each on 4 vCPUs (AMD EPYC).", "ωB97X-D3(BJ) relaxations of an anion, with its vibrations, and its single points in four functionals and with spin–orbit coupling, in PySCF, 2 runs (2 to 3 atoms): 16 to 391 s each on 4 vCPUs (AMD EPYC).", "search over shapes, conformers and spins, with the learned potential OrbMol-v2 (3 atoms): 11 s on 4 vCPUs (AMD EPYC)."]}